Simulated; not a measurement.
{"formula": "Na2LuMoO4(PO4)", "space_group": "Ibca", "property": "point defect", "of": {"defect": "Lu on Mo's site"}, "method": {"name": "r²SCAN supercell at one k-point, searched from several starting structures in PBEsol, corrected for its size, and set against HSE06's band edges", "program": "VASP 6.6.1, with our DFT code for the band edges and the permittivity, and pydefect 0.10.1 for the correction"}, "notes": ["Charges from +3 to −3 were calculated, in a supercell of 104 atoms whose images lie 11.3 Å apart. There, at one mean-value k-point, away from Γ, VASP relaxed 28 defect structures with PBEsol, and then, with r²SCAN, the best at each charge that the defect held. A relaxation stops, often at its first step in the second functional, once it is predicted to gain under 4 meV more in the first or 8 meV in the second, and that gain is counted. One that runs out of steps may have up to 50 meV left. The size correction (after Kumagai and Oba) uses a static permittivity of 6 to 26 by axis.", "The remaining notes are on the crystal's structure and ground state.", "In a wide-gap oxide of Ti, V, Nb, Ta, Mo or W, the gap in r²SCAN is typically 0 to 15% below the measured edge of absorption, by our tests."], "caution": "Some of these results are doubtful; see the notes after them.", "structure": {"cell": {"a": 6.772, "b": 11.962, "c": 17.936}, "sites": [["Na", "16f", 0.0077, 0.0588, 0.1536], ["Lu", "8d", 0.25, 0.3207, 0], ["Mo", "8e", 0, 0.25, 0.3239], ["P", "8d", 0.25, 0.0676, 0], ["O", "16f", 0.0387, 0.1296, 0.7701], ["O", "16f", 0.0728, 0.1482, 0.0069], ["O", "16f", 0.214, 0.2278, 0.3802], ["O", "16f", 0.2402, 0.009, 0.5684]], "relaxed_in": "r²SCAN", "starting_structure": "a calculated one from the Materials Project"}, "values": {"stable_charges": null, "transition_levels": null, "formation_energy_with_fermi_level_at_valence_band_top_eV": null, "formation_energy_with_fermi_level_in_mid_gap_eV": null}, "ground_state": {"method": "r²SCAN", "program": "our DFT code", "energy_above_hull_meV_per_atom": 19, "magnetic_order": "none"}, "notes_on_the_results": {"notes": ["The band edges are HSE06's, by our DFT code, 5.7 eV apart. Aligned by the mean electrostatic potential, HSE06's valence-band top lies 0.80 eV below r²SCAN's, and its conduction-band bottom 0.37 eV above r²SCAN's, whose gap is 4.55 eV with the supercell's settings. Unless it is said below, a deep level stays put while those edges move, so its depth changes by that edge's shift.", "The defect's levels aren't settled, since at a charge of 0 and −1 a run didn't finish or didn't settle.", "The study goes on without counting those runs of the defect, so none of the numbers below is settled. As the Fermi level rises through the gap, the defect's charge goes from +3 to +2, then 0, then −2, then −3. (+3/+2) lies 0.82 eV above the valence-band top and 4.89 eV below the conduction-band bottom. (+2/0) lies 2.16 eV above the valence-band top and 3.55 eV below the conduction-band bottom. It takes more than one electron at once (negative U), and there the charge +1 lies 0.22 eV higher. (0/−2) isn't settled: it comes out 2.97 eV above the valence-band top and 2.74 eV below the conduction-band bottom, but would move towards the trapped hole's level by as much as that one is too deep, divided by its change of charge. The crossing (0/−3) doesn't depend on that, and lies 3.48 eV above the valence-band top. (−2/−3) lies 4.51 eV above the valence-band top and 1.20 eV below the conduction-band bottom: its hole traps itself on and around one O (one with 1 Lu and 3 Na neighbours). That comes from the closed shell's own orbital, counted from the band edge, which avoids the self-interaction that spreads such a carrier. This level moves with that edge, so HSE06's shift is no part of its depth.", "At a charge of −3, it has 4 O at 2.05 to 2.12 Å, where Mo had 4 O at 1.75 to 1.79 Å, and 2 Na atoms have moved 0.9 Å towards the defect's site. At a charge of 0, with one unpaired electron and 95% of the atoms' spin on two O, it has 4 O at 2.01 to 2.28 Å, where Mo had 4 O at 1.75 to 1.79 Å, and lies 1.2 Å off the site, and one O atom has moved 2.3 Å off its site, and two O have formed a bond of 1.36 Å. At a charge of +2, with one unpaired electron and 92% of the atoms' spin on three O, it has 4 O at 1.97 to 2.38 Å, where Mo had 4 O at 1.75 to 1.79 Å (of which 2 O are now 2.46 to 2.92 Å away), and lies 1.5 Å off the site, and one O atom has moved 1.9 Å off its site, and two O have formed a bond of 1.36 Å. At a charge of +3, it has 6 O at 2.17 to 2.36 Å, where Mo had 4 O at 1.75 to 1.79 Å, and lies 2.1 Å off the site, and 2 O atoms have moved 1.7 to 2.0 Å off their sites, and two O have formed a bond of 1.46 Å. At a charge of −2 the defect has the trapped hole. 33% of its orbital is on one O, with 32% on another O and 30% on one Lu nearby. The first O's bond to Lu, of 2.05 Å, shortens by 0.05 Å, and its 3 bonds to Na, of 2.16 to 2.34 Å, lengthen by between 0.05 and 0.11 Å.", "Formation energy, not settled: 5.11 eV with the Fermi level in mid-gap (−0.02 eV at the valence-band top and −1.58 eV at the conduction-band bottom), under the conditions of growth that favour the defect most, with chemical potentials, counted from the elements at 0 K, of −8.00 eV for Lu and −6.26 eV for Mo, in equilibrium with O₂ gas at 1000 K and 1 bar, solid LuPO₄ from the Materials Project, solid Na₂MoO₄ from the Materials Project, solid Lu₂O₃ from the Materials Project and solid Na₃Lu(PO₄)₂ (structure by analogy). Under the conditions that favour it least, it costs 3.95 eV more. Where the energy is below zero, the defect would form until it had moved the Fermi level. These energies put the crystal 19 meV per atom above its competing phases of other formulas, which is within the functional's error, so it is taken as level with them, which narrows the chemical potentials' range or fixes them.", "At a charge of −1 the defect can capture a hole from the valence-band top, which frees 3.18 eV. Its luminescence isn't settled, since its levels aren't, so these numbers are only for information. The atoms then move, by 5.3 amu^½ Å in mass-weighted distance, and give 1.47 eV to phonons, so the emission peaks at 1.71 eV. Of that relaxation, 0.48 eV is the correction for the cell's size, mostly for the ions' polarisation beyond it. The motion and its forces are only those within the cell. By the forces that set off that motion, the phonons' mean energy is 50 meV, and so the Huang–Rhys factor is 29. That makes the band 0.64 eV wide at half its height in the cold, and 0.74 eV at 300 K. The two states' parabolas cross 0.50 eV up, which is the classical barrier to capture without light. Any error in HSE06's gap passes into these energies. This capture is at the level (0/−1), 3.18 eV above the valence-band top and 2.53 eV below the conduction-band bottom. That isn't among the levels above, since the state at a charge of −1 misses being stable by 0.21 eV where it comes nearest. In that state, it has 4 O at 2.03 to 2.17 Å, where Mo had 4 O at 1.75 to 1.79 Å, and lies 1.1 Å off the site, and one O atom has moved 2.4 Å off its site, and two O have formed a bond of 1.54 Å.", "At a charge of +3, 0 and −1 at least one starting structure didn't settle, or rearranged the whole cell, and is left out.", "At a charge of +3 it has moved so far that it is really an interstitial beside a vacancy. This Lu has no valence electron left to give once the defect's charge is −3, so at +3 the further holes are on the host's atoms. Only the nearest neighbours are listed, so longer bonds may be left out."], "on_the_method": {"known_error": "This sort of defect wasn't checked systematically, but donors' levels deeper than 0.1 eV were 0.4 eV from measured ones on average, and anion vacancies' 0.6 eV; formation energies were 0.5 eV off for Schottky and Frenkel pairs, nearly all in halides, and a like calculation of neutral oxygen vacancies was 0.8 eV off."}}, "run_times": {"this_property": ["Our DFT code, r²SCAN single point (52 atoms, 16 k-points): 37 s on 4 vCPUs (Intel Xeon).", "Our DFT code, HSE06 single point with band energies (52 atoms, 16 k-points, bands at 2 k-points): 4.6 min on 32 vCPUs (Intel Xeon).", "Our DFT code, r²SCAN single point with band energies (52 atoms, 45 k-points, bands at 4 k-points): 22 s on 16 vCPUs (Intel Xeon).", "Our DFT code, r²SCAN DFPT Γ-point phonons, permittivity and Born charges with their ground state (52 atoms, 16 k-points, further k-points of its own for the field's response): 9.2 min on 16 vCPUs (Intel Xeon).", "pydefect, finite-size charge corrections, 41 runs: 2 to 4 s each on 4 vCPUs (AMD EPYC), summing to 1.8 min.", "Its runs, timed or not, include those on the perfect crystal, and any on an element, but not those behind its hull of competing phases."]}}